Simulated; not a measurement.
{"material": "amorphous Al₆₀Y₄₀ oxide", "nominal_atomic_percent": {"Al": 24.0, "O": 60.0, "Y": 16.0}, "how_its_cells_were_made": "The learned potential PET-MAD-S 1.6 cooled 6 melts of about 100 atoms (starting temperature 3200 to 4100 K) at 70 to 89 K/ps, with its pressure corrected to DFT's, to 45% of their starting temperature, and then to 300 K in a few ps. VASP, in r²SCAN+rVV10 without spin, then relaxed each glass's atoms and volume at 0 K. Springs kept the hot anions from pairing. So fast a quench leaves more disorder than a real glass has, and the composition may really crystallise or unmix.", "cell": "Number 5 of 6. One cell's values scatter about the glass's.", "atoms_in_the_cell": {"Al": 24, "O": 60, "Y": 16}, "structure": {"method": "A learned potential's quench, last relaxed in r²SCAN+rVV10 by our DFT code.", "cubic_cell_side_angstrom": 10.819, "positions_angstrom": {"Al": [[6.39, 3.55, 5.11], [4.01, 3.58, 3.33], [8.37, 0.4, 1.97], [10.15, 5.91, 2.93], [2.0, 5.68, 1.23], [3.29, 0.32, 8.87], [2.28, 5.64, 3.96], [9.58, 6.64, 10.67], [0.27, 4.63, 9.36], [2.63, 4.54, 6.37], [9.5, 3.95, 5.17], [5.01, 0.59, 6.27], [6.9, 0.25, 9.98], [6.84, 6.59, 9.19], [2.59, 1.56, 5.02], [7.56, 8.64, 0.8], [7.18, 8.78, 3.71], [9.81, 8.92, 3.51], [1.03, 2.74, 7.25], [7.58, 5.51, 7.04], [0.26, 8.46, 9.23], [5.14, 8.8, 9.95], [6.37, 3.0, 2.09], [2.44, 8.68, 7.28]], "O": [[5.97, 7.56, 3.85], [6.32, 5.03, 5.98], [3.6, 4.63, 4.78], [5.61, 1.07, 10.82], [10.78, 7.86, 0.06], [1.34, 4.32, 7.97], [10.09, 7.2, 4.12], [9.57, 5.65, 1.27], [7.91, 7.3, 10.46], [7.08, 3.7, 0.67], [7.59, 1.55, 9.07], [5.78, 8.66, 0.83], [9.98, 8.72, 7.83], [3.88, 8.43, 6.38], [9.75, 1.18, 1.15], [7.14, 4.88, 8.68], [1.69, 7.6, 8.47], [3.31, 4.87, 2.21], [5.86, 4.0, 3.48], [1.06, 5.87, 2.68], [6.32, 10.29, 5.97], [6.71, 10.38, 2.99], [7.24, 7.17, 7.53], [4.2, 4.13, 10.19], [4.66, 0.92, 7.95], [1.53, 4.94, 10.57], [2.54, 2.7, 6.38], [1.18, 8.62, 5.95], [2.22, 10.36, 7.67], [5.67, 2.03, 5.45], [8.45, 9.03, 4.93], [3.76, 0.26, 5.04], [9.66, 4.3, 3.49], [3.7, 9.76, 10.02], [2.88, 7.08, 0.64], [10.07, 6.03, 9.09], [2.31, 0.52, 1.38], [10.59, 2.96, 6.06], [5.19, 7.09, 9.51], [9.14, 5.26, 6.32], [1.35, 5.48, 5.48], [0.79, 2.84, 1.28], [8.05, 2.97, 5.47], [0.17, 1.46, 8.05], [0.72, 10.01, 9.91], [8.88, 0.42, 6.67], [7.68, 1.95, 2.6], [3.24, 7.1, 3.99], [1.17, 0.53, 4.88], [2.59, 2.49, 3.56], [3.6, 9.17, 2.39], [2.47, 1.68, 9.66], [10.01, 3.29, 9.73], [7.91, 10.33, 0.45], [0.69, 9.32, 2.87], [3.72, 5.56, 7.25], [9.41, 10.78, 3.37], [6.52, 9.57, 9.12], [4.69, 2.38, 2.06], [8.38, 8.39, 2.35]], "Y": [[0.16, 10.53, 6.69], [0.66, 1.07, 2.73], [4.74, 0.08, 1.77], [8.96, 2.36, 7.69], [2.58, 9.26, 4.36], [2.88, 2.79, 0.65], [5.99, 3.11, 9.7], [9.33, 3.39, 1.21], [4.8, 6.67, 5.62], [4.54, 7.24, 2.18], [10.69, 6.89, 6.38], [0.38, 1.26, 10.26], [7.77, 9.31, 7.2], [7.69, 0.74, 4.78], [1.82, 9.15, 0.88], [3.26, 5.88, 9.31]]}}, "density": {"method": "The volume that VASP's r²SCAN+rVV10 gave after the learned potential's quench.", "known_error": "It was 4% from the measured density (root mean square) in 45 oxide glasses and dense films.", "g_per_cm3": 3.97}, "thermal_conductivity": {"method": "Calculated by the harmonic theory of Allen and Feldman, in r²SCAN+rVV10 without spin, by our plane-wave PAW DFT code. That relaxed the cell's atoms again at its volume, to 0.003 eV/Å, and found its force constants by perturbation theory, at 500 eV and Γ. They were interpolated to 4×4×4 wavevectors, with the long-ranged forces of the Born charges. A mode's diffusivity sums its couplings to the others by the heat flux, and we gave that sum's delta function a Gaussian's standard deviation of 1.3 meV, which is four spacings of the lower half of the modes. The modes have Bose–Einstein statistics, and the structure is frozen at every temperature. Anharmonicity, the long free paths of sound waves, any electrons' heat and a film's interfaces are left out.", "known_error": "It usually reads low, and it failed its check on films. For about 55 bulk oxide glasses at room temperature, it gave a median 0.8 of the measured value, and 0.65 to 1.1 for eight in ten. About a quarter of those were measured as diffusivities, which we multiplied by our own heat capacities. For 19 oxide and nitride films the median was 0.8 too, but that range was 0.5 to 1.6, and it predicted the changes between one laboratory's films no better than assuming none. In–Zn and In–Ga–Zn oxides read 0.45 to 0.75, and no oxide of Hf or Zr could be checked. Other temperatures are nearly unchecked, and the cold values can be much lower still, as Si₃N₄'s was at 100 K.", "at_300_k_w_per_m_k": 0.975, "along_x_y_and_z_at_300_k_w_per_m_k": [0.966, 0.956, 1.0], "by_temperature_w_per_m_k": {"100 K": 0.454, "150 K": 0.654, "200 K": 0.797, "250 K": 0.9, "300 K": 0.975, "400 K": 1.07, "500 K": 1.12, "600 K": 1.16}}, "dielectric_response": {"method": "Perturbation theory in r²SCAN+rVV10 by our DFT code, on a shifted 2×2×2 mesh, with the ions' part from the harmonic modes at Γ. One soft mode can dominate that part in a cell.", "known_error": "These weren't themselves checked against measurements. In 356 oxide cells both constants were a median 2% above those of a method in VASP, whose static constant erred by about 25% against measured oxides. That one was 1.6 to 1.8 times too high for five of nine films with much La or Zr, and only 0.4 to 0.6 of the four highest measured constants, those of Nb₂O₅, SrTa₂O₆, LaLuO₃ and a bismuth borate.", "electronic_dielectric_constant": 3.22, "static_dielectric_constant": 12.6, "mean_born_charges_e": {"Al": 2.69, "O": -2.04, "Y": 3.62}}, "run_times": ["r²SCAN+rVV10 relaxation, perturbation theory with a field and Allen–Feldman sums in our DFT code (100 atoms): 450 s on 16 vCPUs (AMD EPYC)."]}